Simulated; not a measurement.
{"series": "Competing phases: rutile TiO₂ with n times 1 Ge for Ti, with its cations in a quasi-random order, stress-free", "what_changes": "the share", "about": "These values are gathered from the members' own records, and the series may have further members that aren't given here. A pair of members is compared in the methods that have both. The methods disagree on it if two put it in opposite orders, each by more than any stated margin, and it's otherwise too close to tell if one is within that margin. Signs are counted likewise. A percentage is null where the mean size is within the margin. Agreement between methods doesn't show that they're right.", "quantities": [{"quantity": "the anatase phase's energy over the rutile one's, in meV per formula unit", "methods_and_checks": [{"for": ["n = 0"], "about": "DFT in VASP at 0 K, in small ordered cells, from structures that the learned potential PET-MAD proposed. Each functional has its own relaxations, but for HSE06, which is on the r²SCAN+rVV10 structures. Of the checks against measurements that bear on such cells, r²SCAN+rVV10 passed none and missed 1, as the members' records say. Every method here puts undoped anatase, brookite and α-PbO₂-type TiO₂ below rutile, though all three are measured to lie above it."}, {"for": ["n = 1 in 16 formula units, Ti₁₅GeO₃₂", "n = 1 in 8 formula units, Ti₇GeO₁₆", "n = 2 in 8 formula units, Ti₆Ge₂O₁₆", "n = 3 in 8 formula units, Ti₅Ge₃O₁₆", "n = 4 in 8 formula units, Ti₄Ge₄O₁₆", "n = 5 in 8 formula units, Ti₃Ge₅O₁₆", "n = 6 in 8 formula units, Ti₂Ge₆O₁₆", "n = 7 in 8 formula units, TiGe₇O₁₆"], "about": "DFT in VASP at 0 K, in small ordered cells, from structures that the learned potential PET-MAD proposed. Each functional has its own relaxations, but for HSE06, which is on the r²SCAN+rVV10 structures. Of the checks against measurements that bear on such cells, r²SCAN+rVV10 passed none and missed 1, as the members' records say. A doped cell is one arrangement in one shape of cell, either of which can decide the sign of a change. Every method here puts undoped anatase, brookite and α-PbO₂-type TiO₂ below rutile, though all three are measured to lie above it."}], "members": [{"member": "n = 0", "r²SCAN+rVV10": -4.3, "PBEsol": -62.8, "LDA": -34.6, "HSE06": -91.3}, {"member": "n = 1 in 16 formula units, Ti₁₅GeO₃₂", "r²SCAN+rVV10": 9.5, "PBEsol": -50.0, "LDA": -21.3, "HSE06": -77.8}, {"member": "n = 1 in 8 formula units, Ti₇GeO₁₆", "r²SCAN+rVV10": 19.4, "PBEsol": -41.1, "LDA": -12.0, "HSE06": -66.9}, {"member": "n = 2 in 8 formula units, Ti₆Ge₂O₁₆", "note": "As the cell repeats, its added Ge atoms form endless rows of sites under 4.7 Å apart.", "r²SCAN+rVV10": 36.9, "PBEsol": -27.5, "LDA": 3.8, "HSE06": -49.5}, {"member": "n = 3 in 8 formula units, Ti₅Ge₃O₁₆", "note": "As the cell repeats, its added Ge atoms form endless rows of sites under 4.7 Å apart.", "r²SCAN+rVV10": 82.0, "PBEsol": 16.8, "LDA": 50.1, "HSE06": -3.1}, {"member": "n = 4 in 8 formula units, Ti₄Ge₄O₁₆", "note": "As the cell repeats, its added Ge atoms form an endless network of sites under 4.7 Å apart.", "r²SCAN+rVV10": 116.5, "PBEsol": 49.0, "LDA": 85.2, "HSE06": 28.6}, {"member": "n = 5 in 8 formula units, Ti₃Ge₅O₁₆", "note": "As the cell repeats, its remaining Ti atoms form endless rows of sites under 4.7 Å apart.", "r²SCAN+rVV10": 158.4, "PBEsol": 87.2, "LDA": 127.3, "HSE06": 72.6}, {"member": "n = 6 in 8 formula units, Ti₂Ge₆O₁₆", "note": "As the cell repeats, its remaining Ti atoms form endless rows of sites under 4.7 Å apart.", "r²SCAN+rVV10": 186.3, "PBEsol": 110.3, "LDA": 152.8, "HSE06": 98.0}, {"member": "n = 7 in 8 formula units, TiGe₇O₁₆", "r²SCAN+rVV10": 242.6, "PBEsol": 165.9, "LDA": 212.5, "HSE06": 152.6}], "agreement": {"margin": 1.5, "all methods": {"on_each_member's_sign": {"agree": 5, "disagree": 4}, "on_each_pair's_order": {"agree": 36, "disagree": 0}}, "PBEsol against r²SCAN+rVV10": {"on_each_member's_sign": {"agree": 6, "disagree": 3}, "on_each_pair's_order": {"agree": 36, "disagree": 0}, "mean_difference": -66.6, "mean_absolute_difference_as_percent_of_the_mean_size": 70.0, "mean_absolute_difference_in_changes_between_members_as_percent_of_their_mean_size": 7.8}, "LDA against r²SCAN+rVV10": {"on_each_member's_sign": {"agree": 7, "disagree": 2}, "on_each_pair's_order": {"agree": 36, "disagree": 0}, "mean_difference": -31.5, "mean_absolute_difference_as_percent_of_the_mean_size": 33.1, "mean_absolute_difference_in_changes_between_members_as_percent_of_their_mean_size": 1.3}, "HSE06 against r²SCAN+rVV10": {"on_each_member's_sign": {"agree": 5, "disagree": 4}, "on_each_pair's_order": {"agree": 36, "disagree": 0}, "mean_difference": -87.1, "mean_absolute_difference_as_percent_of_the_mean_size": 91.6, "mean_absolute_difference_in_changes_between_members_as_percent_of_their_mean_size": 1.7}}}, {"quantity": "the brookite phase's energy over the rutile one's, in meV per formula unit", "methods_and_checks": [{"for": ["n = 0"], "about": "DFT in VASP at 0 K, in small ordered cells, from structures that the learned potential PET-MAD proposed. Each functional has its own relaxations, but for HSE06, which is on the r²SCAN+rVV10 structures. Of the checks against measurements that bear on such cells, r²SCAN+rVV10 passed none and missed 1, as the members' records say. Every method here puts undoped anatase, brookite and α-PbO₂-type TiO₂ below rutile, though all three are measured to lie above it."}, {"for": ["n = 1 in 16 formula units, Ti₁₅GeO₃₂", "n = 1 in 8 formula units, Ti₇GeO₁₆", "n = 2 in 8 formula units, Ti₆Ge₂O₁₆", "n = 3 in 8 formula units, Ti₅Ge₃O₁₆", "n = 4 in 8 formula units, Ti₄Ge₄O₁₆", "n = 5 in 8 formula units, Ti₃Ge₅O₁₆", "n = 6 in 8 formula units, Ti₂Ge₆O₁₆", "n = 7 in 8 formula units, TiGe₇O₁₆"], "about": "DFT in VASP at 0 K, in small ordered cells, from structures that the learned potential PET-MAD proposed. Each functional has its own relaxations, but for HSE06, which is on the r²SCAN+rVV10 structures. Of the checks against measurements that bear on such cells, r²SCAN+rVV10 passed none and missed 1, as the members' records say. A doped cell is one arrangement in one shape of cell, either of which can decide the sign of a change. Every method here puts undoped anatase, brookite and α-PbO₂-type TiO₂ below rutile, though all three are measured to lie above it."}], "members": [{"member": "n = 0", "r²SCAN+rVV10": -15.7, "PBEsol": -41.3, "LDA": -31.4, "HSE06": -40.8}, {"member": "n = 1 in 16 formula units, Ti₁₅GeO₃₂", "r²SCAN+rVV10": -5.1, "PBEsol": -30.5, "LDA": -20.8, "HSE06": -29.0}, {"member": "n = 1 in 8 formula units, Ti₇GeO₁₆", "r²SCAN+rVV10": -2.2, "PBEsol": -27.9, "LDA": -18.6, "HSE06": -25.8}, {"member": "n = 2 in 8 formula units, Ti₆Ge₂O₁₆", "note": "As the cell repeats, its added Ge atoms form endless rows of sites under 4.7 Å apart.", "r²SCAN+rVV10": 7.6, "PBEsol": -20.6, "LDA": -9.7, "HSE06": -15.0}, {"member": "n = 3 in 8 formula units, Ti₅Ge₃O₁₆", "note": "As the cell repeats, its added Ge atoms form endless rows of sites under 4.7 Å apart.", "r²SCAN+rVV10": 36.0, "PBEsol": 8.8, "LDA": 18.8, "HSE06": 11.3}, {"member": "n = 4 in 8 formula units, Ti₄Ge₄O₁₆", "note": "As the cell repeats, its added Ge atoms form an endless network of sites under 4.7 Å apart.", "r²SCAN+rVV10": 62.6, "PBEsol": 35.2, "LDA": 47.4, "HSE06": 38.2}, {"member": "n = 5 in 8 formula units, Ti₃Ge₅O₁₆", "note": "As the cell repeats, its remaining Ti atoms form endless rows of sites under 4.7 Å apart.", "r²SCAN+rVV10": 84.0, "PBEsol": 56.0, "LDA": 68.6, "HSE06": 59.6}, {"member": "n = 6 in 8 formula units, Ti₂Ge₆O₁₆", "note": "As the cell repeats, its remaining Ti atoms form endless rows of sites under 4.7 Å apart.", "r²SCAN+rVV10": 121.2, "PBEsol": 88.7, "LDA": 104.8, "HSE06": 96.0}, {"member": "n = 7 in 8 formula units, TiGe₇O₁₆", "r²SCAN+rVV10": 159.2, "PBEsol": 128.2, "LDA": 146.2, "HSE06": 132.2}], "agreement": {"margin": 1.5, "all methods": {"on_each_member's_sign": {"agree": 8, "disagree": 1}, "on_each_pair's_order": {"agree": 36, "disagree": 0}}, "PBEsol against r²SCAN+rVV10": {"on_each_member's_sign": {"agree": 8, "disagree": 1}, "on_each_pair's_order": {"agree": 36, "disagree": 0}, "mean_difference": -27.9, "mean_absolute_difference_as_percent_of_the_mean_size": 50.9, "mean_absolute_difference_in_changes_between_members_as_percent_of_their_mean_size": 3.9}, "LDA against r²SCAN+rVV10": {"on_each_member's_sign": {"agree": 8, "disagree": 1}, "on_each_pair's_order": {"agree": 36, "disagree": 0}, "mean_difference": -15.8, "mean_absolute_difference_as_percent_of_the_mean_size": 28.8, "mean_absolute_difference_in_changes_between_members_as_percent_of_their_mean_size": 2.0}, "HSE06 against r²SCAN+rVV10": {"on_each_member's_sign": {"agree": 8, "disagree": 1}, "on_each_pair's_order": {"agree": 36, "disagree": 0}, "mean_difference": -24.5, "mean_absolute_difference_as_percent_of_the_mean_size": 44.8, "mean_absolute_difference_in_changes_between_members_as_percent_of_their_mean_size": 1.9}}}, {"quantity": "the α-PbO₂-type phase's energy over the rutile one's, in meV per formula unit", "methods_and_checks": [{"for": ["n = 0"], "about": "DFT in VASP at 0 K, in small ordered cells, from structures that the learned potential PET-MAD proposed. Each functional has its own relaxations, but for HSE06, which is on the r²SCAN+rVV10 structures. Of the checks against measurements that bear on such cells, r²SCAN+rVV10 passed none and missed 1, as the members' records say. Every method here puts undoped anatase, brookite and α-PbO₂-type TiO₂ below rutile, though all three are measured to lie above it."}, {"for": ["n = 1 in 16 formula units, Ti₁₅GeO₃₂", "n = 1 in 8 formula units, Ti₇GeO₁₆", "n = 2 in 8 formula units, Ti₆Ge₂O₁₆", "n = 3 in 8 formula units, Ti₅Ge₃O₁₆", "n = 4 in 8 formula units, Ti₄Ge₄O₁₆", "n = 5 in 8 formula units, Ti₃Ge₅O₁₆", "n = 6 in 8 formula units, Ti₂Ge₆O₁₆", "n = 7 in 8 formula units, TiGe₇O₁₆"], "about": "DFT in VASP at 0 K, in small ordered cells, from structures that the learned potential PET-MAD proposed. Each functional has its own relaxations, but for HSE06, which is on the r²SCAN+rVV10 structures. Of the checks against measurements that bear on such cells, r²SCAN+rVV10 passed none and missed 1, as the members' records say. A doped cell is one arrangement in one shape of cell, either of which can decide the sign of a change. Every method here puts undoped anatase, brookite and α-PbO₂-type TiO₂ below rutile, though all three are measured to lie above it."}], "members": [{"member": "n = 0", "r²SCAN+rVV10": -26.6, "PBEsol": -22.4, "LDA": -28.5, "HSE06": -6.2}, {"member": "n = 1 in 16 formula units, Ti₁₅GeO₃₂", "r²SCAN+rVV10": -22.5, "PBEsol": -18.5, "LDA": -25.8, "HSE06": -1.5}, {"member": "n = 1 in 8 formula units, Ti₇GeO₁₆", "r²SCAN+rVV10": -26.7, "PBEsol": -23.4, "LDA": -31.9, "HSE06": -5.0}, {"member": "n = 2 in 8 formula units, Ti₆Ge₂O₁₆", "note": "As the cell repeats, its added Ge atoms form endless rows of sites under 4.7 Å apart.", "r²SCAN+rVV10": -32.1, "PBEsol": -31.9, "LDA": -41.0, "HSE06": -10.5}, {"member": "n = 3 in 8 formula units, Ti₅Ge₃O₁₆", "note": "As the cell repeats, its added Ge atoms form endless rows of sites under 4.7 Å apart.", "r²SCAN+rVV10": -7.8, "PBEsol": -8.1, "LDA": -19.1, "HSE06": 13.5}, {"member": "n = 4 in 8 formula units, Ti₄Ge₄O₁₆", "note": "As the cell repeats, its added Ge atoms form an endless network of sites under 4.7 Å apart.", "r²SCAN+rVV10": 10.1, "PBEsol": 10.3, "LDA": 0.2, "HSE06": 29.4}, {"member": "n = 5 in 8 formula units, Ti₃Ge₅O₁₆", "note": "As the cell repeats, its remaining Ti atoms form endless rows of sites under 4.7 Å apart.", "r²SCAN+rVV10": 17.1, "PBEsol": 15.0, "LDA": 4.9, "HSE06": 36.6}, {"member": "n = 6 in 8 formula units, Ti₂Ge₆O₁₆", "note": "As the cell repeats, its remaining Ti atoms form endless rows of sites under 4.7 Å apart.", "r²SCAN+rVV10": 27.0, "PBEsol": 22.5, "LDA": 12.7, "HSE06": 47.4}, {"member": "n = 7 in 8 formula units, TiGe₇O₁₆", "r²SCAN+rVV10": 65.8, "PBEsol": 62.9, "LDA": 54.4, "HSE06": 84.4}], "agreement": {"margin": 1.5, "all methods": {"on_each_member's_sign": {"agree": 6, "disagree": 1, "too_close_to_tell": 2}, "on_each_pair's_order": {"agree": 35, "disagree": 0, "too_close_to_tell": 1}}, "PBEsol against r²SCAN+rVV10": {"on_each_member's_sign": {"agree": 9, "disagree": 0}, "on_each_pair's_order": {"agree": 35, "disagree": 0, "too_close_to_tell": 1}, "mean_difference": 0.233, "mean_absolute_difference_as_percent_of_the_mean_size": 9.2, "mean_absolute_difference_in_changes_between_members_as_percent_of_their_mean_size": 9.9}, "LDA against r²SCAN+rVV10": {"on_each_member's_sign": {"agree": 8, "disagree": 0, "too_close_to_tell": 1}, "on_each_pair's_order": {"agree": 35, "disagree": 0, "too_close_to_tell": 1}, "mean_difference": -8.71, "mean_absolute_difference_as_percent_of_the_mean_size": 33.3, "mean_absolute_difference_in_changes_between_members_as_percent_of_their_mean_size": 13.5}, "HSE06 against r²SCAN+rVV10": {"on_each_member's_sign": {"agree": 7, "disagree": 1, "too_close_to_tell": 1}, "on_each_pair's_order": {"agree": 35, "disagree": 0, "too_close_to_tell": 1}, "mean_difference": 20.4, "mean_absolute_difference_as_percent_of_the_mean_size": 78.0, "mean_absolute_difference_in_changes_between_members_as_percent_of_their_mean_size": 3.5}}}, {"quantity": "its energy over the compounds into which it could split, in meV per formula unit", "methods_and_checks": ["DFT in VASP at 0 K, in small ordered cells, from structures that the learned potential PET-MAD proposed. Each functional has its own relaxations, but for HSE06, which is on the r²SCAN+rVV10 structures. For such cells it has no check against measurements. A doped cell is one arrangement in one shape of cell, either of which can decide the sign of a change."], "members": [{"member": "n = 1 in 16 formula units, Ti₁₅GeO₃₂", "r²SCAN+rVV10": 11.7, "PBEsol": 9.6, "LDA": 11.3, "HSE06": 10.9}, {"member": "n = 1 in 8 formula units, Ti₇GeO₁₆", "r²SCAN+rVV10": 30.5, "PBEsol": 26.8, "LDA": 30.3, "HSE06": 30.7}, {"member": "n = 2 in 8 formula units, Ti₆Ge₂O₁₆", "note": "As the cell repeats, its added Ge atoms form endless rows of sites under 4.7 Å apart.", "r²SCAN+rVV10": 62.3, "PBEsol": 57.9, "LDA": 62.9, "HSE06": 63.3}, {"member": "n = 3 in 8 formula units, Ti₅Ge₃O₁₆", "note": "As the cell repeats, its added Ge atoms form endless rows of sites under 4.7 Å apart.", "r²SCAN+rVV10": 63.7, "PBEsol": 55.7, "LDA": 62.4, "HSE06": 64.9}, {"member": "n = 4 in 8 formula units, Ti₄Ge₄O₁₆", "note": "As the cell repeats, its added Ge atoms form an endless network of sites under 4.7 Å apart.", "r²SCAN+rVV10": 71.1, "PBEsol": 62.2, "LDA": 68.6, "HSE06": 72.5}, {"member": "n = 5 in 8 formula units, Ti₃Ge₅O₁₆", "note": "As the cell repeats, its remaining Ti atoms form endless rows of sites under 4.7 Å apart.", "r²SCAN+rVV10": 73.4, "PBEsol": 65.1, "LDA": 71.3, "HSE06": 74.2}, {"member": "n = 6 in 8 formula units, Ti₂Ge₆O₁₆", "note": "As the cell repeats, its remaining Ti atoms form endless rows of sites under 4.7 Å apart.", "r²SCAN+rVV10": 72.4, "PBEsol": 68.3, "LDA": 73.9, "HSE06": 72.7}, {"member": "n = 7 in 8 formula units, TiGe₇O₁₆", "r²SCAN+rVV10": 40.1, "PBEsol": 37.0, "LDA": 40.3, "HSE06": 39.9}], "agreement": {"margin": 1.5, "all methods": {"on_each_member's_sign": {"agree": 8, "disagree": 0}, "on_each_pair's_order": {"agree": 25, "disagree": 1, "too_close_to_tell": 2}}, "PBEsol against r²SCAN+rVV10": {"on_each_member's_sign": {"agree": 8, "disagree": 0}, "on_each_pair's_order": {"agree": 25, "disagree": 0, "too_close_to_tell": 3}, "mean_difference": -5.33, "mean_absolute_difference_as_percent_of_the_mean_size": 10.0, "mean_absolute_difference_in_changes_between_members_as_percent_of_their_mean_size": 11.8}, "LDA against r²SCAN+rVV10": {"on_each_member's_sign": {"agree": 8, "disagree": 0}, "on_each_pair's_order": {"agree": 25, "disagree": 0, "too_close_to_tell": 3}, "mean_difference": -0.525, "mean_absolute_difference_as_percent_of_the_mean_size": 2.1, "mean_absolute_difference_in_changes_between_members_as_percent_of_their_mean_size": 6.3}, "HSE06 against r²SCAN+rVV10": {"on_each_member's_sign": {"agree": 8, "disagree": 0}, "on_each_pair's_order": {"agree": 25, "disagree": 0, "too_close_to_tell": 3}, "mean_difference": 0.488, "mean_absolute_difference_as_percent_of_the_mean_size": 1.4, "mean_absolute_difference_in_changes_between_members_as_percent_of_their_mean_size": 3.4}}}]}